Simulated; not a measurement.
{"formula": "Fr2CuF6", "space_group": "I4/mmm", "property": "magnetic ordering temperature, exchange couplings and magnons", "method": {"name": "r²SCAN fit to collinear orders' energies, with a classical Monte Carlo", "program": "The DFT code and UppASD 6.0.2", "known_error": "Our tests had too few crystals with such spins to give its error."}, "notes": ["These values belong to the calculated collinear order, which may well not be the real one, and another order would have others.", "The couplings are from the energies of collinear orders, with the relaxed crystal held. 14 runs were made, in cells of up to 36 atoms. The k-meshes have 32 to 72 points.", "The Curie–Weiss temperature is much rougher than an ordering temperature, and can have the wrong sign where couplings compete.", "With the same couplings, quantum spins S would have mean-field and Curie–Weiss temperatures (S + 1)/S times as large as these classical ones.", "The values leave out spin–orbit coupling.", "The remaining notes are on the crystal's structure and ground state.", "Nearly all the compounds of Fr from which the hull is built are copies of like elements' compounds, so a missing competing phase is likelier than usual.", "r²SCAN can choose the wrong magnetic order, or give one to a crystal that really has none."], "caution": "Some of these results are doubtful; see the notes after them.", "values": {"curie_temperature_K": null}, "structure": {"cell": {"a": 6.566, "c": 8.827}, "sites": [["Fr", "4d", 0, 0.5, 0.25], ["Cu", "2a", 0, 0, 0], ["F", "4e", 0, 0, 0.1989], ["F", "8h", 0.2004, 0.2004, 0]], "relaxed_in": "r²SCAN", "starting_structure": "a guess, made by putting other elements into another crystal's structure, with its cell estimated from like compounds, by learned potentials and a fit to DFT's volumes"}, "ground_state": {"method": "r²SCAN", "program": "dft", "energy_above_hull_meV_per_atom": 0, "magnetic_order": "ferromagnetic", "kind_of_order_is_decided_in_this_method": false}, "notes_on_the_results": {"notes": ["This fit gave KCuF₃ five times its measured temperature, so with spins on Cu none of the figures below is given as a value.", "They are fitted to E = −Σ J e·e over pairs of unit vectors, so a positive J favours parallel spins. There are 4 couplings, out to 9.3 Å, which take in those of longer bonds. Of the couplings, 2 are too small to tell from none, and taken as none. The fit misses the energies by 0.00 meV per spin, where those energies span 0.52 meV per spin. The spins are Cu 1.0 μB, by the orders' net moments. One of the orders lies 0.06 meV per spin below the calculated order.", "The chief couplings in meV, each with the first atom's number of such neighbours: Cu–Cu +0.06 (8 at 6.41 Å), −0.07 (4 at 6.57 Å).", "All of one atom's couplings add up to: Cu +0.17 meV.", "Cooled in UppASD, the model ends in a spiral or canted state, 0.06 meV per spin below this order. That gain is 40.2% of the cooled state's energy. In that state the Cu–Cu pairs at 6.41 Å that are parallel in this order have a mean cosine of 0.00, and the Cu–Cu pairs at 6.57 Å that are parallel in this order have a mean cosine of −1.00.", "In a classical Monte Carlo (UppASD) the cooled state orders at 0.44 K, against 1.1 K in mean field. That state isn't the collinear order that was calculated. In one direction its order has next to no stiffness, since its layers or chains are hardly coupled or since couplings cancel, and a lone layer or chain of such spins never quite orders. So the Monte Carlo's figure is only an estimate: the temperature at which the order spreads across the finite sample that was simulated, or across one of its layers. Whether and where the real crystal orders would depend on its anisotropy and on quantum fluctuations, which are left out. The Curie–Weiss temperature is +0.66 K for these classical spins.", "The remaining notes are on the crystal's structure and ground state.", "The crystal's relaxation began in space group Fm-3m with 9 atoms in the primitive cell, and didn't keep that symmetry.", "The magnetic order is undecided, since the lowest states are too close to rank with confidence.", "Without a U, the gap in r²SCAN of a compound with moments on an open d shell can be several times too narrow."]}, "run_times": {"this_property": ["r²SCAN single point, 12 runs (spin-polarised): from 18 s (18 atoms, 72 k-points) to 3.5 min (36 atoms, 32 k-points) on 16 vCPUs (Intel Xeon), summing to 15 min.", "r²SCAN single point, 2 runs (18 atoms, 64 k-points, spin-polarised): 89 s to 2.6 min each on 4 vCPUs (Intel Xeon).", "UppASD, classical Heisenberg Monte Carlo temperature scan with the model's ground state (1 spin and 6 couplings per cell, supercells of some thousands of spins): 51 s on 16 vCPUs (AMD EPYC).", "Together these used 4.5 vCPU-hours."]}}